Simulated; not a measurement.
{"material": "amorphous W₇₁Al₂₉", "nominal_atomic_percent": {"Al": 29.0, "W": 71.0}, "how_its_cells_were_made": "The learned potential PET-MAD-S 1.6 cooled 6 melts of about 99 atoms (starting temperature 3200 to 3500 K) at 35 to 120 K/ps, with its pressure corrected to DFT's, to 45% of their starting temperature, and then to 300 K in a few ps. VASP, in r²SCAN at one k-point, without spin, then relaxed each glass's atoms and volume at 0 K. So fast a quench leaves more disorder than a real glass has, and the composition may really crystallise or unmix.", "cell": "Number 5 of 5. One cell's values scatter about the glass's.", "atoms_in_the_cell": {"Al": 28, "W": 69}, "structure": {"method": "A learned potential's quench, relaxed in r²SCAN by VASP.", "cubic_cell_side_angstrom": 11.591, "positions_angstrom": {"Al": [[6.79, 4.99, 2.1], [3.24, 5.91, 3.27], [0.96, 6.79, 4.79], [3.37, 7.43, 11.18], [3.4, 9.71, 6.73], [10.86, 3.81, 8.51], [0.45, 4.16, 4.19], [2.85, 4.4, 7.56], [3.53, 1.89, 7.96], [1.63, 5.57, 1.21], [7.96, 9.74, 7.04], [1.23, 2.2, 9.25], [9.96, 10.04, 5.32], [5.97, 0.2, 5.99], [4.32, 8.56, 8.86], [11.46, 0.35, 5.84], [6.81, 9.79, 9.37], [1.12, 1.56, 4.0], [10.46, 2.3, 10.8], [0.7, 7.45, 11.33], [10.68, 7.77, 6.59], [5.9, 7.05, 0.81], [7.32, 4.88, 5.0], [11.18, 6.59, 8.95], [3.95, 2.27, 0.9], [0.34, 11.37, 10.21], [5.42, 3.01, 6.07], [8.92, 10.47, 2.11]], "W": [[1.04, 2.56, 6.68], [6.39, 2.38, 1.4], [3.65, 3.51, 10.14], [11.25, 4.87, 11.11], [1.99, 0.77, 1.64], [8.67, 0.54, 6.11], [1.56, 3.04, 0.06], [11.29, 3.06, 1.78], [4.65, 11.18, 8.51], [3.93, 8.52, 2.08], [5.03, 3.99, 3.62], [7.0, 11.38, 0.25], [10.6, 9.01, 10.11], [7.95, 2.95, 7.22], [10.02, 5.74, 4.66], [4.47, 11.33, 1.52], [5.82, 7.14, 3.74], [8.36, 7.23, 2.38], [4.97, 10.02, 4.21], [9.21, 3.77, 3.17], [0.03, 10.58, 3.17], [6.44, 9.29, 2.04], [2.9, 0.39, 10.55], [8.82, 4.22, 0.59], [10.63, 10.34, 7.9], [4.7, 9.8, 11.12], [5.72, 8.14, 6.63], [3.08, 0.56, 5.77], [5.81, 3.33, 8.69], [11.08, 0.43, 1.1], [1.82, 9.86, 0.59], [1.35, 8.13, 2.58], [8.65, 7.68, 8.56], [8.0, 7.37, 5.57], [4.4, 5.96, 8.83], [6.88, 0.23, 3.11], [2.4, 3.41, 2.6], [8.6, 4.8, 9.53], [10.33, 1.25, 8.24], [4.64, 5.75, 5.85], [5.36, 1.32, 10.5], [1.0, 9.4, 5.63], [9.76, 0.91, 3.76], [2.55, 10.56, 3.66], [1.7, 9.15, 9.18], [2.34, 7.15, 7.29], [1.56, 11.48, 7.89], [0.43, 5.21, 6.71], [4.13, 4.9, 0.74], [9.36, 11.34, 10.64], [4.37, 1.43, 3.65], [10.79, 6.04, 2.04], [7.83, 2.22, 10.34], [7.55, 9.64, 4.41], [3.32, 8.01, 4.76], [9.46, 6.74, 11.24], [10.45, 8.17, 3.73], [9.34, 5.43, 7.07], [10.6, 8.84, 1.15], [6.32, 4.76, 10.86], [2.94, 3.47, 5.14], [6.67, 5.61, 7.66], [8.77, 1.59, 1.32], [7.3, 2.37, 4.34], [10.09, 2.95, 5.72], [7.4, 0.54, 8.43], [1.94, 5.52, 9.89], [7.99, 8.83, 11.56], [6.49, 7.24, 9.87]]}}, "density": {"method": "The volume that VASP's r²SCAN gave after the learned potential's quench.", "known_error": "Against 31 measured amorphous metals it was 3% high on average, and its root-mean-square error in a change was 9%.", "g_per_cm3": 14.3}, "resistivity": {"method": "Calculated by the Kubo–Greenwood formula, in r²SCAN without spin, by our plane-wave PAW DFT code, at 500 eV on a shifted 3×3×3 mesh. The formula's delta function is broadened to a half-width of 0.1 eV at 1/e of its height. The conductivity is averaged over the axes. The structure is VASP's relaxed one, with no thermal motion, so the temperature enters only by the Fermi function. Spin–orbit coupling, localisation beyond the cell, and a real sample's impurities, voids and surfaces are left out.", "known_error": "It narrowly missed our bar on 93 measured amorphous metals with under 40% of Mn, Fe and Co. It was about 10% low on average, and the root-mean-square error of the logarithm was 26% (32% among films), against 53% for one constant. By a split made afterwards, the 71 that are based on transition metals give 21% against 28%, with 83% of clearly different pairs in the right order, where our bar is 85%. All ten that measure over 300 µΩ cm came out at 0.4 to 0.7 of that. Only one of the 93 held nitrogen, and none was a boride or phosphide of an early transition metal.", "at_300_k_microohm_cm": 167.0, "at_other_broadenings_microohm_cm": {"0.05 eV": 184.0, "0.2 eV": 166.0, "0.4 eV": 160.0}, "notes_on_the_results": {"cautions": ["Among the checked alloys that were calculated at 100 to 200 µΩ cm, one constant did as well as this method (22%), so a small difference from another such alloy may not be real."]}}, "density_of_states": {"method": "Our sums over the same levels, in r²SCAN without spin, by our plane-wave PAW DFT code, each broadened by exp(−x²/s²) with s = 0.15 eV, and counting both spins.", "known_error": "It wasn't checked against measurements. A measured Sommerfeld coefficient is larger than the bare one, by the electrons' coupling to vibrations and spins.", "at_the_fermi_level_per_ev_and_atom": 0.54}, "run_times": ["r²SCAN ground state and Kubo–Greenwood sums in our DFT code (97 atoms): 175 s on 16 vCPUs (AMD EPYC)."]}